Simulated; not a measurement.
{"formula": "CsSbSe2", "space_group": "P2_1/c", "property": "relaxed structure and ground state", "method": {"name": "BEEF-vdW", "program": "VASP 6.6.1", "in_general": "The crystal is relaxed with density functional theory in VASP, a plane-wave PAW code, using BEEF-vdW, a nonlocal van der Waals functional that was trained on molecules, solids and surfaces, with spin. DFT starts from a learned potential's guess (PET-MAD or PET-OMat) where that lies near the starting structure, and from the starting structure too where the guess goes far. A few collinear magnetic orders are tried wherever a moment survives, and the relaxation keeps the starting symmetry unless such an order lowers it. All this is at 0 K, for perfectly ordered crystals, without zero-point energy, spin–orbit coupling or a Hubbard U. VASP gives the energies, forces and stresses, and our own optimiser moves the atoms and the cell, with the stress corrected for the finite cutoff."}, "values": {"volume_Å3_per_atom": 39.69, "density_g_per_cm3": 4.32, "formation_energy_eV_per_atom": -0.759, "band_gap_eV": 1.26, "least_direct_gap_eV": 1.36, "magnetic_order": "none"}, "structure": {"cell": {"a": 8.195, "b": 10.416, "c": 7.601, "beta": 101.86}, "sites": [["Cs", "4e", 0.1583, 0.564, 0.2858], ["Sb", "4e", 0.4019, 0.1618, 0.3537], ["Se", "4e", 0.1876, 0.2473, 0.5426], ["Se", "4e", 0.314, 0.5738, 0.8023]], "relaxed_in": "BEEF-vdW", "starting_structure": "a measured one from the Crystallography Open Database", "before_relaxation": {"space_group": "P2_1/c", "cell": {"a": 15.47, "b": 10.161, "c": 7.422, "beta": 102.07}, "sites": [["Cs", "4e", 0.1638, 0.061, 0.2057], ["Cs", "4e", 0.3268, 0.5705, 0.2808], ["Sb", "4e", 0.0443, 0.6689, 0.1373], ["Sb", "4e", 0.4498, 0.1643, 0.3532], ["Se", "4e", 0.0854, 0.0627, 0.7108], ["Se", "4e", 0.1523, 0.7426, 0.9416], ["Se", "4e", 0.3315, 0.2482, 0.0303], ["Se", "4e", 0.4061, 0.5771, 0.8084]]}}, "measured": ["Measured at an unlisted temperature: a = 15.470 Å, b = 10.161 Å, c = 7.422 Å and β = 102.07° (Doklady Akademii Nauk SSSR 252, 872, 1980; COD 1540205). The relaxed volume is 11.3% larger. The relaxed crystal is more symmetric than the measured one: its cell's shape differs by strains of up to 2.3%, and its atoms are displaced by up to 0.20 Å. The measured crystal has twice as many atoms in its primitive cell."], "notes_on_the_results": {"notes": ["Relaxed CsSbSe₂: space group P2_1/c, 16 atoms in the primitive cell, 39.69 Å³ per atom, 4.32 g/cm³", "The crystal began in space group P2_1/c with 32 atoms in the primitive cell, and ended within 0.03 Å of this higher symmetry.", "Neighbours: Cs has 8 Se at 3.76 to 4.13 Å and 1 Sb at 4.09 Å [1 more Se at 4.73 Å]. Sb has 4 Se (3 at 2.57 to 2.80 and 1 at 3.26 Å) [SbSe₄, with angles of 88 to 173°]. Se1 has 2 Sb at 2.64 and 2.80 Å (102° apart) and 4 Cs at 3.76 to 3.89 Å. Se2 has 2 Sb at 2.57 and 3.26 Å (91° apart) and 4 Cs at 3.87 to 4.13 Å.", "DFT ends in this structure both from the starting structure and from a learned potential's guess.", "Formation energy: −0.759 eV per atom, from bcc Cs (space group Im-3m), rhombohedral Sb (space group R-3m) and trigonal Se (space group P3_121).", "Magnetism: no moments survive from a start with parallel spins.", "Band gap (BEEF-vdW): 1.26 eV, indirect, from a point near k = (0.09, 0, 0.33) to the zone-boundary point k = (0.5, 0, 0). The least direct gap is 1.36 eV, at the zone-boundary point k = (0.5, 0, 0). Here k is in the reciprocal axes of the conventional cell."]}, "run_times": {"this_calculation": ["The learned potential PET-MAD, first guess at the structure, which DFT may not use (32 atoms): 12 s on 4 vCPUs (AMD EPYC).", "VASP, BEEF-vdW single point, 3 runs (spin-polarised, light settings): from 2.5 min (16 atoms, 8 k-points) to 5.0 min (32 atoms, 4 k-points) on 32 vCPUs, summing to 10 min.", "The learned potential PET-OMat, finite-difference Hessian to precondition DFT's relaxation, 7 runs: from 11 s to 19 s (both of those: 32 atoms) on 4 vCPUs (AMD EPYC), summing to 1.9 min.", "VASP, BEEF-vdW relaxation, 7 runs: from 4.5 min (16 atoms, 8 k-points, 4 steps) to 33 min (32 atoms, 16 k-points, 3 steps) on 32 vCPUs, summing to 2.0 h.", "VASP, BEEF-vdW single point with band energies (16 atoms, 16 k-points, bands at 111 k-points): 10 min on 32 vCPUs (AMD EPYC).", "Together these used 76 vCPU-hours."]}}